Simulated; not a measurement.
{"series": "Loss of OEt from Ta(OEt)3Z (Z doubly bound) as a radical, in the gas", "what_changes": "the ligand Z, which stays", "about": "These values are gathered from the members' own records, and the series may have further members that aren't given here. A pair of members is compared in the methods that have both. The methods disagree on it if two put it in opposite orders, each by more than any stated margin, and it's otherwise too close to tell if one is within that margin. Signs are counted likewise. A percentage is null where the mean size is within the margin. Agreement between methods doesn't show that they're right.", "quantities": [{"quantity": "the reaction's enthalpy at 298 K, in kJ/mol", "methods_and_checks": ["Single points, in Gaussian bases, on PBE0-D3(BJ) structures, with shared vibrational and spin–orbit terms. CCSD(T) is in a triple-zeta basis, with MP2's correction to quadruple zeta. A member may never have been made. The check that follows covers only the members that are marked as within it. On 30 measured transition metals' bond enthalpies (nearly all to F, Cl or methyl, and none of them to Zr or Hf), ωB97M-V is off by a mean of 18 kJ/mol (4.8%), and passes the marks that were set beforehand."], "members": [{"member": "TaO(OEt)3 (Z = O)", "ωB97M-V": 471.1, "PBE0-D3(BJ)": 458.0, "r²SCAN-D4": 457.8, "ωB97M(2)": 478.7, "CCSD(T)": 485.3}, {"member": "Ta(NEt)(OEt)3 (Z = NEt, ethylimido)", "ωB97M-V": 465.5, "PBE0-D3(BJ)": 452.9, "r²SCAN-D4": 452.2, "ωB97M(2)": 474.5, "CCSD(T)": 479.8}, {"member": "Ta(NtBu)(OEt)3 (Z = NtBu, tert-butylimido)", "ωB97M-V": 466.6, "PBE0-D3(BJ)": 454.4, "r²SCAN-D4": 453.4, "ωB97M(2)": 475.5, "CCSD(T)": 480.5}], "agreement": {"margin": 4.0, "all methods": {"on_each_member's_sign": {"agree": 3, "disagree": 0}, "on_each_pair's_order": {"agree": 1, "disagree": 0, "too_close_to_tell": 2}}, "PBE0-D3(BJ) against ωB97M-V": {"on_each_member's_sign": {"agree": 3, "disagree": 0}, "on_each_pair's_order": {"agree": 1, "disagree": 0, "too_close_to_tell": 2}, "mean_difference": -12.6, "mean_absolute_difference_as_percent_of_the_mean_size": 2.7, "mean_absolute_difference_in_changes_between_members_as_percent_of_their_mean_size": null}, "r²SCAN-D4 against ωB97M-V": {"on_each_member's_sign": {"agree": 3, "disagree": 0}, "on_each_pair's_order": {"agree": 2, "disagree": 0, "too_close_to_tell": 1}, "mean_difference": -13.3, "mean_absolute_difference_as_percent_of_the_mean_size": 2.8, "mean_absolute_difference_in_changes_between_members_as_percent_of_their_mean_size": null}, "ωB97M(2) against ωB97M-V": {"on_each_member's_sign": {"agree": 3, "disagree": 0}, "on_each_pair's_order": {"agree": 1, "disagree": 0, "too_close_to_tell": 2}, "mean_difference": 8.5, "mean_absolute_difference_as_percent_of_the_mean_size": 1.8, "mean_absolute_difference_in_changes_between_members_as_percent_of_their_mean_size": null}, "CCSD(T) against ωB97M-V": {"on_each_member's_sign": {"agree": 3, "disagree": 0}, "on_each_pair's_order": {"agree": 2, "disagree": 0, "too_close_to_tell": 1}, "mean_difference": 14.1, "mean_absolute_difference_as_percent_of_the_mean_size": 3.0, "mean_absolute_difference_in_changes_between_members_as_percent_of_their_mean_size": null}}}, {"quantity": "the length of the bond that breaks, in Å", "methods_and_checks": ["Relaxed in PBE0-D3(BJ), in the DFT code. On 33 measured gas-phase bond lengths, PBE0-D3(BJ) is off by a mean of 0.009 Å (0.5%), and passes the marks that were set beforehand."], "members": [{"member": "TaO(OEt)3 (Z = O)", "PBE0-D3(BJ)": 1.888}, {"member": "Ta(NEt)(OEt)3 (Z = NEt, ethylimido)", "PBE0-D3(BJ)": 1.898}, {"member": "Ta(NtBu)(OEt)3 (Z = NtBu, tert-butylimido)", "PBE0-D3(BJ)": 1.898}]}]}